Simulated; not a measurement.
{"material": "amorphous SiO₂/largely crystalline HfO₂ with an oxide layer of 75% Y and 25% Rb", "family": "dipole layers between amorphous silica and largely crystalline hafnia", "design": {"dopant": "Y", "codopant": "Rb", "share": 25}, "added_cations_1e14_per_cm2": {"Rb": 1.81, "Y": 5.44}, "method": "Learned potentials made this structure. NEP89 quenched the two films, and PET-MAD relaxed them, and then, with every mass set to 25 u, melted the middle of the stack at 5000 K, held it at 3200 K for 4.5 ps, cooled it to 1400 K in 9 ps and then to 100 K, and relaxed it. r²SCAN at 500 eV (PAW, Γ point, dipole correction) then relaxed it for up to 12 steps, towards 0.12 eV/Å. Atoms tagged 0 stayed where the potentials put them, and those tagged 2 moved as one body. The undoped stacks' and crystalline oxides' values were calculated beforehand in the DFT code, with the same PAW files. A threshold shift is the vacuum step of a blank, which is the same stack with a layer of HfO₂, less this stack's.", "check_against_measurements": "This method missed its check: for six elements, differences between mean shifts were 0.32 V off, where 0.25 was allowed and predicting no change gives 0.44. That supports a large change's direction, and not its size. The other quantities are unchecked. No measured shift was compared for Rb. Measured with Y alone, in other stacks: −0.14 V for 0.1 nm of its oxide, and −0.22 V for 0.7 nm (Zheng et al., IEEE Transactions on Electron Devices, 2022).", "limits": "There is no silicon channel, gate metal or fixed charge, and the layer was put at the interface by hand. The potentials have no explicit long-range electrostatics. PET-MAD's energies favour large dipoles more than r²SCAN's do, so it probably exaggerates differences between layers. The slab's free faces can set its gap. The melt's height is fixed by an assumed volume for each oxide, which the added thickness mostly repeats.", "note": "This is one small glass. Its step scatters from glass to glass by 0.6 to 1.2 V, depending on the layer, so only the mean of many is a prediction. A state's shares are as the DFT code divides it among the atoms, and another division would give other shares.", "zero_of_the_shifts": "The blank only adds HfO₂ to HfO₂, which should shift nothing, yet its vacuum step lies 0.26 ± 0.05 V from that of the stack with no layer, for an unknown cause. So the zero of these shifts is unsure by about that much, and those from the blank were mostly more negative than the measured ones.", "threshold_shift_of_all_cells_V": {"mean": -1.014, "standard_error": 0.09, "cells": 125, "mean_from_the_stack_with_no_layer": -0.749}, "r2SCAN": {"vacuum_step_hafnia_less_silica_eV": -0.539, "slab_gap_eV": 4.206, "highest_filled_state_shares": {"O": 0.96, "Si": 0.0, "Hf": 0.04, "Y": 0.0, "Rb": 0.0}, "lowest_empty_state_shares": {"O": 0.4, "Si": 0.0, "Hf": 0.6, "Y": 0.0, "Rb": 0.0}, "threshold_shift_V": -0.008, "largest_force_left_eV_per_angstrom": 0.112, "dopants": {"Rb": {"effective_coordination_number": 6.0, "oxygen_bond_angstrom": 3.002, "share_of_its_oxygens_on_Si": 0.79, "share_of_its_oxygens_on_Hf": 0.21}, "Y": {"effective_coordination_number": 5.25, "oxygen_bond_angstrom": 2.278, "share_of_its_oxygens_on_Si": 0.43, "share_of_its_oxygens_on_Hf": 0.52}}, "Si_O_Si_bridges": 42, "oxygens_on_one_Si": 12, "O_O_bonds": 0}, "structure_from_the_learned_potentials": {"cell_angstrom": [10.5, 10.5, 29.0], "elements": "O O Si Si O O O O O Si O O O Si Si Si O O Si O Si O O Si O Si O Si O O O O O O O Si Si O Si O Si Si Si O O O Si Si O Si O O O O Si O O Si O O O O O O Si O O O O O Si O Hf O O O O Hf Hf Hf O O O O O Hf O Hf O Hf O O O O Hf Hf O O Hf O O O Hf Hf Hf O O O O Hf O O Hf O O Hf Hf O O O O O O O O Hf O Hf O O O O Hf O O O Hf Hf O Hf O O Hf O O Y Y O O O O O Rb Y Y O Y Y Rb O O O", "tags": "010111000101001111101011001110110110000000100001010000011011101101010011221212221111212121112222121211121222112221121122122111121112122122211212111111111111111111", "positions_angstrom": [[4.548, 9.423, 6.12], [9.775, 3.464, 9.223], [1.286, 8.733, 8.729], [0.385, 2.336, 9.605], [3.228, 1.917, 14.279], [5.616, 7.59, 13.294], [8.358, 1.677, 8.29], [8.595, 7.397, 7.583], [8.01, 4.345, 7.395], [4.277, 5.507, 9.931], [7.079, 8.586, 5.63], [10.412, 1.173, 10.621], [4.397, 6.359, 8.507], [4.321, 5.8, 7.01], [4.944, 6.211, 12.818], [2.629, 9.131, 16.575], [8.945, 8.665, 10.006], [7.822, 9.401, 15.218], [9.394, 5.839, 11.36], [0.946, 1.65, 8.272], [9.356, 7.41, 9.014], [2.76, 8.645, 8.041], [5.952, 1.433, 9.512], [1.911, 2.013, 13.319], [8.089, 6.135, 5.404], [7.242, 4.876, 6.051], [3.704, 5.796, 13.748], [4.596, 2.418, 9.57], [1.874, 5.439, 18.139], [6.336, 0.711, 5.148], [5.847, 4.76, 12.81], [2.792, 5.335, 10.573], [6.229, 2.314, 7.187], [8.431, 4.714, 11.946], [2.072, 3.533, 12.643], [0.662, 1.818, 6.661], [0.393, 9.435, 6.054], [3.767, 2.085, 8.122], [6.037, 2.273, 5.59], [2.039, 2.406, 6.085], [8.977, 3.139, 7.859], [6.831, 1.205, 8.188], [0.873, 0.015, 11.265], [0.237, 0.528, 5.755], [6.647, 10.227, 7.567], [4.456, 2.57, 5.449], [3.451, 2.866, 6.704], [9.029, 8.831, 11.683], [1.895, 8.942, 5.612], [1.721, 4.368, 11.288], [9.952, 2.892, 6.576], [6.951, 3.549, 5.078], [3.434, 4.455, 6.987], [9.718, 8.455, 5.461], [8.378, 7.651, 5.996], [4.164, 2.061, 11.075], [1.578, 3.194, 10.204], [3.227, 8.516, 6.467], [10.475, 9.485, 12.109], [0.413, 5.294, 11.574], [1.936, 0.784, 12.208], [3.613, 6.975, 6.14], [7.259, 2.726, 13.148], [4.915, 4.04, 9.582], [6.135, 9.835, 6.07], [8.966, 6.069, 9.82], [0.512, 7.299, 8.905], [9.178, 7.245, 12.169], [0.296, 9.447, 7.667], [5.799, 5.492, 6.444], [7.417, 4.333, 13.12], [1.545, 9.612, 10.072], [1.456, 0.12, 22.392], [5.291, 8.874, 21.913], [2.198, 7.117, 20.24], [0.088, 0.123, 23.865], [7.156, 6.998, 20.12], [9.294, 1.869, 23.492], [1.456, 7.12, 22.391], [9.294, 8.868, 23.495], [0.008, 7.479, 16.811], [1.554, 3.662, 20.083], [0.478, 1.899, 18.332], [2.79, 7.696, 15.851], [5.336, 7.123, 23.871], [7.907, 9.115, 19.651], [8.148, 0.119, 23.921], [3.113, 5.143, 19.738], [2.568, 1.87, 22.108], [8.054, 5.09, 19.764], [3.948, 3.18, 19.671], [7.625, 2.868, 16.028], [0.089, 7.122, 23.866], [8.148, 3.62, 23.919], [4.041, 8.868, 23.496], [6.705, 7.12, 22.397], [4.986, 3.855, 15.739], [0.041, 5.375, 21.908], [2.34, 1.754, 19.358], [7.816, 1.87, 22.109], [4.832, 8.309, 19.234], [6.751, 3.601, 20.302], [8.314, 1.874, 17.649], [1.456, 3.62, 22.391], [3.224, 9.103, 19.958], [8.148, 7.119, 23.922], [5.337, 0.122, 23.87], [7.817, 5.371, 22.108], [4.413, 5.652, 18.366], [6.767, 4.613, 16.11], [7.819, 8.869, 22.109], [5.337, 3.622, 23.871], [4.04, 5.369, 23.497], [9.914, 5.694, 19.185], [1.724, 0.068, 20.301], [4.041, 1.868, 23.498], [5.93, 7.034, 18.265], [7.208, 5.357, 17.967], [0.042, 8.874, 21.908], [5.29, 5.374, 21.914], [6.718, 0.17, 20.333], [0.088, 3.621, 23.864], [2.896, 3.62, 23.919], [1.39, 10.115, 16.148], [9.451, 0.986, 16.143], [5.56, 1.863, 19.808], [4.108, 9.851, 16.364], [6.706, 0.119, 22.398], [8.577, 0.119, 18.488], [4.04, 0.519, 19.513], [8.883, 3.444, 18.742], [2.896, 0.119, 23.92], [0.331, 3.987, 18.363], [0.041, 1.874, 21.906], [2.57, 8.87, 22.105], [7.302, 8.465, 17.843], [9.292, 5.37, 23.493], [6.705, 3.62, 22.397], [5.29, 1.875, 21.913], [0.939, 1.674, 16.247], [5.805, 0.761, 14.387], [2.895, 7.119, 23.918], [0.646, 7.271, 18.612], [2.568, 5.37, 22.107], [7.925, 9.782, 12.313], [8.019, 0.778, 14.135], [5.779, 8.766, 15.096], [2.256, 8.783, 18.183], [6.252, 1.752, 17.924], [0.546, 3.698, 16.428], [9.755, 8.498, 19.251], [2.768, 1.873, 17.324], [5.424, 9.284, 10.853], [3.599, 5.737, 16.041], [9.304, 9.279, 16.815], [7.798, 5.124, 14.475], [4.996, 2.494, 13.041], [4.656, 1.557, 16.249], [0.187, 5.947, 14.579], [0.588, 1.898, 14.204], [4.943, 6.387, 11.128], [5.637, 6.708, 16.208]]}, "structure_after_r2SCAN": {"cell_angstrom": [10.5, 10.5, 29.0], "elements": "O O Si Si O O O O O Si O O O Si Si Si O O Si O Si O O Si O Si O Si O O O O O O O Si Si O Si O Si Si Si O O O Si Si O Si O O O O Si O O Si O O O O O O Si O O O O O Si O Hf O O O O Hf Hf Hf O O O O O Hf O Hf O Hf O O O O Hf Hf O O Hf O O O Hf Hf Hf O O O O Hf O O Hf O O Hf Hf O O O O O O O O Hf O Hf O O O O Hf O O O Hf Hf O Hf O O Hf O O Y Y O O O O O Rb Y Y O Y Y Rb O O O", "tags": "010111000101001111101011001110110110000000100001010000011011101101010011221212221111212121112222121211121222112221121122122111121112122122211212111111111111111111", "positions_angstrom": [[4.548, 9.423, 6.12], [9.778, 3.454, 9.22], [1.286, 8.733, 8.729], [0.376, 2.319, 9.603], [3.077, 1.756, 14.238], [5.649, 7.289, 13.379], [8.358, 1.677, 8.29], [8.595, 7.397, 7.583], [8.01, 4.345, 7.395], [4.374, 5.457, 9.891], [7.079, 8.586, 5.63], [10.386, 1.155, 10.612], [4.397, 6.359, 8.507], [4.321, 5.8, 7.01], [5.096, 5.949, 12.716], [2.618, 8.546, 16.29], [8.956, 8.613, 9.979], [7.795, 9.108, 15.09], [9.496, 5.768, 11.29], [0.946, 1.65, 8.272], [9.364, 7.369, 9.0], [2.76, 8.645, 8.041], [5.942, 1.417, 9.508], [1.837, 1.868, 13.195], [8.089, 6.135, 5.404], [7.242, 4.876, 6.051], [3.887, 5.242, 13.522], [4.618, 2.432, 9.554], [1.855, 4.817, 17.88], [6.336, 0.711, 5.148], [6.105, 4.614, 12.586], [2.93, 5.205, 10.58], [6.229, 2.314, 7.187], [8.715, 4.508, 11.892], [1.901, 3.429, 12.625], [0.662, 1.818, 6.661], [0.393, 9.435, 6.054], [3.767, 2.085, 8.122], [6.037, 2.273, 5.59], [2.039, 2.406, 6.085], [8.977, 3.139, 7.859], [6.831, 1.205, 8.188], [0.823, -0.033, 11.234], [0.237, 0.528, 5.755], [6.647, 10.227, 7.567], [4.456, 2.57, 5.449], [3.451, 2.866, 6.704], [9.008, 8.722, 11.64], [1.895, 8.942, 5.612], [1.781, 4.308, 11.25], [9.952, 2.892, 6.576], [6.951, 3.549, 5.078], [3.434, 4.455, 6.987], [9.718, 8.455, 5.461], [8.378, 7.651, 5.996], [4.162, 2.188, 11.07], [1.596, 3.159, 10.157], [3.227, 8.516, 6.467], [10.414, 9.458, 12.092], [0.558, 5.364, 11.45], [2.003, 0.69, 12.055], [3.613, 6.975, 6.14], [7.321, 2.487, 12.934], [5.035, 4.029, 9.462], [6.135, 9.835, 6.07], [8.98, 6.008, 9.779], [0.512, 7.299, 8.905], [9.199, 7.142, 12.125], [0.296, 9.447, 7.667], [5.799, 5.492, 6.444], [7.602, 4.064, 12.948], [1.521, 9.573, 10.071], [1.367, -0.552, 22.085], [5.202, 8.202, 21.606], [2.12, 6.472, 19.949], [-0.001, -0.548, 23.558], [7.128, 6.346, 19.851], [9.204, 1.198, 23.185], [1.367, 6.448, 22.084], [9.204, 8.196, 23.188], [0.012, 6.896, 16.495], [1.503, 3.027, 19.824], [0.445, 1.282, 18.049], [2.828, 7.102, 15.596], [5.247, 6.451, 23.564], [7.834, 8.481, 19.298], [8.059, -0.552, 23.614], [3.06, 4.489, 19.492], [2.479, 1.198, 21.802], [8.076, 4.412, 19.56], [3.886, 2.528, 19.421], [7.692, 2.306, 15.804], [-0.0, 6.451, 23.559], [8.059, 2.949, 23.612], [3.952, 8.197, 23.189], [6.616, 6.448, 22.09], [5.068, 3.319, 15.4], [-0.048, 4.704, 21.601], [2.278, 1.103, 19.106], [7.727, 1.198, 21.802], [4.75, 7.626, 18.928], [6.695, 2.941, 20.009], [8.342, 1.277, 17.43], [1.367, 2.948, 22.084], [3.17, 8.461, 19.68], [8.058, 6.447, 23.615], [5.248, -0.55, 23.563], [7.728, 4.699, 21.801], [4.39, 4.946, 18.123], [6.834, 4.064, 15.894], [7.73, 8.198, 21.802], [5.248, 2.95, 23.564], [3.951, 4.698, 23.19], [9.872, 5.086, 18.851], [1.65, -0.6, 19.999], [3.952, 1.197, 23.191], [5.897, 6.303, 18.113], [7.22, 4.666, 17.774], [-0.047, 8.202, 21.602], [5.201, 4.703, 21.607], [6.651, -0.49, 20.017], [-0.001, 2.95, 23.557], [2.807, 2.949, 23.612], [1.377, 9.531, 15.846], [9.51, 0.473, 15.924], [5.5, 1.215, 19.509], [4.081, 9.314, 16.113], [6.616, -0.553, 22.091], [8.516, -0.519, 18.172], [3.982, -0.139, 19.209], [8.91, 2.772, 18.624], [2.807, -0.552, 23.613], [0.315, 3.378, 18.123], [-0.048, 1.203, 21.6], [2.48, 8.198, 21.798], [7.134, 7.829, 17.501], [9.203, 4.698, 23.186], [6.616, 2.949, 22.09], [5.201, 1.204, 21.606], [0.961, 1.143, 15.954], [5.723, 0.641, 14.148], [2.806, 6.448, 23.612], [0.613, 6.651, 18.294], [2.479, 4.698, 21.8], [7.843, 9.605, 12.235], [7.937, 0.535, 14.016], [5.918, 8.163, 15.312], [2.217, 8.18, 17.888], [6.25, 1.161, 17.647], [0.525, 3.138, 16.201], [9.683, 7.867, 18.887], [2.735, 1.296, 17.096], [5.172, 9.388, 11.312], [3.615, 5.134, 15.8], [9.408, 8.768, 16.506], [7.956, 4.717, 14.39], [4.982, 2.497, 13.093], [4.626, 1.033, 16.02], [0.247, 5.302, 14.4], [0.473, 1.557, 13.964], [5.062, 6.32, 11.078], [5.662, 6.01, 16.044]]}, "run_times": ["melt and quench of 2 cells with the learned potential PET-MAD, 64 runs (162 atoms): 2,376 to 4,956 s each on 4 vCPUs (AMD EPYC, Intel Xeon).", "r²SCAN relaxation, 126 runs (162 atoms): 130 to 880 s each on 16 vCPUs (AMD EPYC, Intel Xeon).", "HSE06 single point, 4 runs (162 atoms): 788 to 1,684 s each on 16 vCPUs (Intel Xeon)."]}